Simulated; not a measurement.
{"formula": "Cs2PtI4", "space_group": "I4/mmm", "property": "refractive index and optical absorption", "method": {"name": "r²SCAN+rVV10 by independent particles, moved to HSE06's gap, without excitons, local fields, phonons or spin–orbit coupling", "program": "dft", "known_error": "In our tests on 54 crystals with direct gaps over 1.2 eV, it missed the refractive index measured below the gap by 3% on average, while Abbe numbers were about a quarter too high, and absorption near the edge was often only half the measured."}, "notes": ["If p, d or f levels of Pt and I form a band edge, spin–orbit coupling mixes them, which can brighten a weak or forbidden transition, though not one that parity forbids, and can shrink the spread between polarisations.", "The onsets share the error of HSE06's gap. In our tests on nine compounds of Pd, Pt or Ir without moments, none an oxide, fluoride or chloride, HSE06 missed the measured gap by 0.3 eV on average, either way.", "Coordinates of k are in the reciprocal axes of the conventional cell.", "The remaining notes are on the crystal's structure and ground state.", "In our tests on compounds of Rh, Ir, Pd, Pt or Au with oxygen or a halogen, the gap in r²SCAN+rVV10 was typically 30 to 50% narrower than HSE06's, which may itself be too wide.", "With spin–orbit coupling a gap in r²SCAN+rVV10 is usually too narrow, so it needn't be nearer the real one than the gap without."], "caution": "Some of these results are doubtful; see the notes after them.", "values": {"refractive_index_at_long_wavelengths": 1.9, "electronic_permittivity": 3.61, "refractive_index_at_589_nm": 1.98, "refractive_index_at_589_nm_by_polarisation": {"across c": 2.07, "along c": 1.77}, "birefringence_at_long_wavelengths": 0.245, "birefringence_at_589_nm": 0.306, "abbe_number": null, "onset_of_direct_absorption_at_1_per_μm_eV": 3.39, "onset_above_band_gap_eV": 0.91, "onset_of_direct_absorption_at_10_per_μm_eV": 3.61, "direct_absorption_at_589_nm_per_μm": 0, "efficiency_of_an_ideal_solar_cell_0.5_μm_thick_by_direct_absorption_percent": 2.0}, "structure": {"cell": {"a": 8.15, "c": 10.287}, "sites": [["Cs", "4d", 0, 0.5, 0.25], ["Pt", "2a", 0, 0, 0], ["I", "8h", 0.2283, 0.2283, 0]], "relaxed_in": "r²SCAN+rVV10", "starting_structure": "a calculated one from the Alexandria database"}, "ground_state": {"method": "r²SCAN+rVV10", "program": "dft", "energy_above_hull_meV_per_atom": 72, "magnetic_order": "none"}, "notes_on_the_results": {"notes": ["Every transition is moved up by 0.89 eV, which makes the least direct gap 2.62 eV, as in HSE06. The band gap in HSE06 is 2.48 eV, and without phonons nothing is absorbed between the two.", "The transition across r²SCAN+rVV10's least direct gap, at the zone-boundary point k = (0.5, 0.5, 0), is forbidden or nearly so: its Kane energy 2|p|²/m is under 0.01 eV. The first transition at that point whose mean Kane energy is 1 eV or more lies 2.23 eV higher.", "Direct absorption that is under 1 per μm, but can still matter in a thick piece, begins at the least direct gap of 2.62 eV.", "Some polarisation reaches 1 per μm at 3.34 eV, and at 4.91 eV all of them do, a spread of 1.57 eV. By axis, it is first reached at 3.34 eV across c and 4.91 eV along c. In between, the strongest absorption falls back to 0.70 per μm, at 4.62 eV.", "Up to 10 eV, the mean ε₂, smoothed by 0.1 eV, has peaks of 2.2 at 3.9 eV, 3.5 at 5.3 eV and 5.2 at 8.3 eV.", "The mean index rises by 0.0665 from 656 to 486 nm, for an Abbe number of 14.7, which doesn't count, since the crystal absorbs at or near those wavelengths.", "Sunlight (AM1.5G) offers 6.5 mA/cm² above the band gap of 2.48 eV, of which a film 500 nm thick on a mirror, with no reflection at its front, absorbs 1.0 by direct transitions. With only the radiative loss of a perfect absorber with that gap, a film's efficiency would be 2.0%.", "Spin–orbit coupling, which is left out, narrows the least direct gap by 0.27 eV, and may move the onsets by as much."]}, "run_times": {"this_property": ["HSE06 single point with band energies (7 atoms, 3×3×3 k-mesh, bands at 5 k-points): 14 s on 16 vCPUs (Intel Xeon).", "r²SCAN+rVV10 single point with independent-particle optics (7 atoms, 75 k-points, 113 bands, k·p interpolation between the k-points): 1.7 min on 4 vCPUs (Intel Xeon).", "r²SCAN+rVV10 single point with independent-particle optics (7 atoms, 75 k-points, 1 k-point for the optics, 23 empty bands): 41 s on 4 vCPUs (Intel Xeon).", "Together these used 13 vCPU-minutes."]}}